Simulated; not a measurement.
{"formula": "AgCuAl2Te4", "space_group": "I-4", "property": "lattice thermal conductivity", "of": {"temperature_K": 600}, "method": {"name": "the phonons' Boltzmann equation with three-phonon, four-phonon and isotope scattering, and wave-like tunnelling between branches, on forces from r²SCAN+rVV10", "program": "The DFT code, phono3py 4.13 and FourPhonon 1.3, with our own scripts for the force constants", "known_error": "In our test of r²SCAN near 300 K on 7 crystals with such strongly damped phonons, it was typically a factor of 1.4 from the measured value, and mostly too low."}, "notes": ["Ag and Cu are ordered here on sites with like surroundings, over which a real sample may mix them at random. The conductivity is the ordered model's. Scattering by disorder is left out, so the disordered alloy's may be several times lower, above all where it mixes unlike masses.", "The conductivity is a mean over directions, for the perfect lattice as it is at 0 K, whether or not that survives to this temperature.", "The force constants were fitted to the forces in 178 randomly displaced supercells, with Born charges found by perturbation theory with r²SCAN.", "The strongest bonds set the cubic forces' share, which says little of a loosely held atom.", "The carriers' medians are weighted by the heat that each mode carries, and that of the free path needn't be the product of the other two. These medians follow whichever modes still carry the heat, so more scattering can raise them.", "Branches are counted from the lowest at each wavevector.", "The phonons' mesh has 1,210 wavevectors, and a listed mode's share of the heat is that of all its equivalent wavevectors together. The modes nearest Γ also stand for the longer waves that the mesh misses, so their shares, and those of the lowest frequencies, depend on the mesh. The four-phonon rates are sampled at random, so the lifetime and share of a mode that is scattered mostly that way can be far off.", "Tunnelling between branches is in the conductivity, and is left out of the shares of the heat and of the medians.", "The grains' walls are taken to scatter every phonon. The values by axis within one grain have the bulk crystal's tunnelling.", "Wavevectors q are in the reciprocal axes of the conventional cell.", "The values leave out spin–orbit coupling.", "The remaining notes are on the crystal's structure and ground state.", "r²SCAN+rVV10 puts Cu's and Ag's filled d levels too high, so such a compound's gap is typically 0.6 to 1.1 eV too narrow, and can close.", "With spin–orbit coupling a gap in r²SCAN+rVV10 is usually too narrow, so it needn't be nearer the real one than the gap without."], "caution": "Some of these results are doubtful; see the notes after them.", "structure": {"cell": {"a": 6.16, "c": 12.05}, "sites": [["Ag", "2a", 0, 0, 0], ["Cu", "2c", 0, 0.5, 0.25], ["Al", "2b", 0, 0, 0.5], ["Al", "2d", 0, 0.5, 0.75], ["Te", "8g", 0.2372, 0.2445, 0.3692]], "relaxed_in": "r²SCAN+rVV10", "starting_structure": "a calculated one from the Open Quantum Materials Database"}, "values": {"conductivity_W_per_m_K": 1.7, "conductivity_by_axis_W_per_m_K": {"a": 1.8, "b": 1.8, "c": 1.5}, "isotopically_pure_conductivity_W_per_m_K": 1.7, "conductivity_in_100_nm_grains_W_per_m_K": 1.1, "conductivity_by_axis_within_one_100_nm_grain_W_per_m_K": {"a": 1.1, "b": 1.1, "c": 0.92}, "frequency_below_which_heat_is_carried_in_100_nm_grains_cm-1": {"50%": 35, "90%": 95}, "percent_of_heat_by_the_lowest_three_branches_in_100_nm_grains": 58, "lattice_thermal_diffusivity_mm2_per_s": 1.2, "isochoric_heat_capacity_MJ_per_m3_K": 1.43, "heat_carriers": {"median_free_path_nm": 58, "median_speed_km_per_s": 1.8, "median_lifetime_ps": 26, "percent_of_heat_capacity_that_carries_half_the_heat": 0.4}, "frequency_below_which_heat_is_carried_cm-1": {"50%": 24, "90%": 77}, "percent_of_heat_by_frequency_cm-1": {"0 to 20": 38, "20 to 40": 35, "40 to 60": 11, "60 to 80": 6, "80 to 100": 4, "100 to 120": 3, "over 120": 3}, "percent_of_heat_by_branch": {"1": 33, "2": 25, "3": 16, "4": 4, "5": 6, "6": 2, "7 to 24": 14}, "modes_that_carry_the_most_heat": [{"branch": 1, "at": "q = (1/11, 0, 0)", "equivalent_wavevectors": 4, "frequency_cm-1": 11, "speed_km_per_s": 2.3, "lifetime_ps": 210, "percent_of_heat": 7.4}, {"branch": 3, "at": "q = (1/11, 0, 0)", "equivalent_wavevectors": 4, "frequency_cm-1": 18, "speed_km_per_s": 3.6, "lifetime_ps": 54, "percent_of_heat": 4.9}, {"branch": 1, "at": "q = (1/11, 0, 1/5)", "equivalent_wavevectors": 8, "frequency_cm-1": 11, "speed_km_per_s": 1.5, "lifetime_ps": 150, "percent_of_heat": 4.3}, {"branch": 2, "at": "q = (1/11, 0, 0)", "equivalent_wavevectors": 4, "frequency_cm-1": 12, "speed_km_per_s": 2.1, "lifetime_ps": 130, "percent_of_heat": 4.0}, {"branch": 3, "at": "q = (0, 0, 1/5)", "equivalent_wavevectors": 2, "frequency_cm-1": 20, "speed_km_per_s": 3.5, "lifetime_ps": 69, "percent_of_heat": 3.5}, {"branch": 3, "at": "q = (1/11, 0, 1/5)", "equivalent_wavevectors": 8, "frequency_cm-1": 29, "speed_km_per_s": 3.6, "lifetime_ps": 18, "percent_of_heat": 2.9}, {"branch": 2, "at": "q = (1/11, 0, 1/5)", "equivalent_wavevectors": 8, "frequency_cm-1": 17, "speed_km_per_s": 2.2, "lifetime_ps": 49, "percent_of_heat": 2.9}, {"branch": 1, "at": "q = (1/11, 1/11, 0)", "equivalent_wavevectors": 4, "frequency_cm-1": 11, "speed_km_per_s": 1.6, "lifetime_ps": 150, "percent_of_heat": 2.2}], "heat_capacity_weighted_anharmonic_linewidth_percent_of_frequency": 4.7, "that_linewidth_without_four_phonon_scattering_percent": 2.0, "cubic_forces_at_classical_thermal_displacements_percent_of_harmonic": 30, "four_phonon_percent_of_heat_carrying_phonons_scattering": 32, "tunnelling_percent_of_conductivity": 7}, "ground_state": {"method": "r²SCAN+rVV10", "program": "dft", "energy_above_hull_meV_per_atom": 7, "magnetic_order": "none"}, "notes_on_the_results": {"notes": ["The conductivity would be 52% higher without four-phonon scattering, and 1% lower in the relaxation-time approximation.", "Our own correction for the longest sound waves, which phono3py's mesh samples poorly, gives 15% of the conductivity.", "Tunnelling isn't calculated again for the mean values without four-phonon scattering, with one isotope of each element and in grains, but is held at 0.12 W/(m K).", "By the fitted force constants, the lowest optical mode at Γ is 43 cm⁻¹, moving the atoms mostly perpendicular to c, with 49% of its kinetic energy on Te, 34% on Ag and 15% on Cu; and the lowest mode of the waves that double the cell, at q = (1/2, 1/2, 0), is 33 cm⁻¹, moving the atoms mostly perpendicular to c, with 49% of its kinetic energy on Te and 44% on Ag. Under 40 cm⁻¹ the fit can be off by tens of cm⁻¹, and can hide a weak instability.", "At 600 K its phonons are strongly damped. Heat then also shifts their frequencies, which is left out, and can change the value by a third or more.", "A separate calculation of its harmonic spectrum, by frozen waves, found no imaginary mode at its own wavevectors."]}, "run_times": {"this_property": ["Drawing of randomly displaced supercells: 1 s on 4 vCPUs (AMD EPYC).", "r²SCAN+rVV10 single point, 162 runs: from 8 s (32 atoms, 2×2×2 k-mesh) to 39 s (40 atoms, 2×2×2 k-mesh) on 16 vCPUs, summing to 37 min.", "r²SCAN+rVV10 single point, 20 runs (24 atoms, 9 k-points): 21 to 25 s each on 4 vCPUs (AMD EPYC), summing to 7.8 min.", "r²SCAN DFPT permittivity and Born charges with their ground state (8 atoms, 75 k-points, 6×6×6 k-mesh for the density and further k-points of its own for the field's response): 44 s on 16 vCPUs (AMD EPYC).", "phono3py and FourPhonon, phonon Boltzmann transport with three-phonon scattering and randomly sampled four-phonon processes, after a fit of force constants to given forces (8 atoms, 1,210 three-phonon q-points): 3.3 min on 16 vCPUs (AMD EPYC).", "Together these used 11 vCPU-hours."]}}